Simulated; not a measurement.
{"formula": "Sc4CuAl12", "space_group": "Im-3m", "property": "Bader charges", "method": {"name": "r²SCAN, with Bader's analysis of the density", "program": "our DFT code", "known_error": "In our tests on over 100 crystals, our DFT code's and VASP's mean charges of an element differed by 0.01 e in the median, and by about 0.3 e at most, in perchlorates, where our DFT code's match a calculation with all the electrons."}, "notes": ["Sites are numbered by element in the order of the structure's list, and are given only where an element's atoms differ by 0.05 e or more.", "A Bader charge is not an oxidation state: in a salt it's usually smaller, and in an alloy it also counts how the atoms share the space.", "Our own script averages the atoms' charges, and gives any maximum of the density on a bond between two like atoms of a non-metal or metalloid to those atoms.", "Electrons between the atoms, as in an electride, count as an atom's unless the density has a maximum there."], "structure": {"cell": {"a": 8.331}, "sites": [["Sc", "8c", 0.25, 0.25, 0.25], ["Cu", "2a", 0, 0, 0], ["Al", "12d", 0.25, 0, 0.5], ["Al", "12e", 0.2875, 0, 0]], "relaxed_in": "r²SCAN", "starting_structure": "a calculated one from the Alexandria database"}, "values": {"mean_charges_e": {"Sc": 1.33, "Cu": -2.72, "Al": -0.22}, "charges_of_unlike_sites_e": {"Al1": -0.19, "Al2": -0.24}, "mean_basin_volumes_Å3": {"Sc": 12.0, "Cu": 26.3, "Al": 17.9}}, "ground_state": {"method": "r²SCAN", "program": "our DFT code", "energy_above_hull_meV_per_atom": 57, "magnetic_order": "none"}, "run_times": {"this_property": ["Our DFT code, r²SCAN single point with Bader charges (17 atoms, 7×7×7 k-mesh): 33 s on 4 vCPUs (AMD EPYC)."]}}